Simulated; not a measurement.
{"formula": "SrFeO3", "space_group": "Pm-3m", "property": "phonon-limited electrical resistivity", "method": {"name": "Harmonic phonons and their coupling to each spin's electrons by linear response in PBEsol, without spin–orbit coupling, and then the Boltzmann equation with the spins held in the ground state's order, whose result our own script scales to the converged plasma energies", "program": "dft", "known_error": "It leaves out magnons and disorder of the spins, and in our tests it gave 0.24 to 0.79 times the measured resistivities of seven magnets that are ordered at 300 K, and Fe's current a polarisation of 21%, against 77% measured in a film (arXiv:2412.20531)."}, "notes": ["The mesh of phonons stands for a supercell 13 Å wide.", "The current is shared between the spins by Ziman's formula, as if only phonons scattered, and no collision flipped a spin.", "Magnons and disorder of the spins are left out. They add to the resistivity and mix the two spins' currents, the more so the nearer the ordering temperature is, which isn't calculated here.", "A magnet's phonons are interpolated plainly, with no correction from the mesh for the Fermi surface, which can put λ a fifth or more off.", "These numbers are for spins that are held in order, which can itself make directions differ. If the real crystal orders only below 300 K, or not at all, then at 300 K its current isn't polarised, and any disordered moments may scatter more than the phonons do.", "It's in PBEsol since we don't run r²SCAN's linear response on magnets.", "The remaining notes are on the crystal's structure and ground state.", "Without a U, r²SCAN can turn an insulating oxide or halide with moments into a metal.", "r²SCAN can give a metal moments that are too large, or that the real one lacks, and can choose the wrong order."], "caution": "Some of these results are doubtful; see the notes after them.", "values": {"resistivity_300K_microohm_cm": 21, "current_weighted_mean_free_path_300K_nm": 8.5, "currents_spin_polarisation_towards_the_majority_percent": 16, "carriers_by_spin": {"majority": {"plasma_energy_eV": 3.6, "states_at_fermi_level_per_eV_per_atom": 0.077, "electron_phonon_coupling_lambda": 0.42, "transport_electron_phonon_coupling": 0.6}, "minority": {"plasma_energy_eV": 2.6, "states_at_fermi_level_per_eV_per_atom": 0.15, "electron_phonon_coupling_lambda": 0.29, "transport_electron_phonon_coupling": 0.36}}}, "measured": ["The measured Néel temperature is 133 K, by neutron diffraction, on a single crystal (Reehuis et al., arXiv:1207.0921, 2012).", "The measured resistivity is 750 μΩ cm, at room temperature, on an epitaxial film (Hong et al., Applied Physics Letters, 2017).", "A measured resistivity includes scattering by defects, and in a magnet by spins.", "Measured: resistivity 1000 μΩ cm (cubic perovskite, 298 K)."], "structure": {"cell": {"a": 3.829}, "sites": [["Sr", "1a", 0, 0, 0], ["Fe", "1b", 0.5, 0.5, 0.5], ["O", "3c", 0, 0.5, 0.5]], "relaxed_in": "r²SCAN", "starting_structure": "a calculated one from the Materials Project"}, "ground_state": {"method": "r²SCAN", "program": "dft", "energy_above_hull_meV_per_atom": 0, "magnetic_order": "ferromagnetic"}, "notes_on_the_results": {"notes": ["The values aren't for the structure given, but for the one to which it relaxes again in PBEsol, where its volume is 3.7% smaller. The moments within its atoms' spheres are 16% below the ground state's, and its net moment is 3.37 μB per formula unit, against the ground state's 3.95.", "Any mean free path isn't scaled to the converged plasma energies, and its convergence wasn't checked. With an eighth of the points on the mesh for the Fermi surface, the resistivity differs by 2%. For any spin that carries much of the current, the full mesh's density of states is within 3% of the converged one. The phonons' own mesh wasn't refined.", "The remaining notes are on the crystal's structure and ground state.", "Learned potentials relaxed some other structures of this formula and put them higher, and DFT didn't calculate them, so one may still be lower."]}, "run_times": {"this_property": ["PBEsol single point, 2 runs (5 atoms, spin-polarised): 4 s (256 k-points) and 7 s (1,458 k-points) on 4 vCPUs (AMD EPYC).", "PBEsol relaxation (5 atoms, 686 k-points, spin-polarised, 5 steps): 9 s on 4 vCPUs (AMD EPYC).", "PBEsol DFPT electron–phonon coupling with its ground state and Boltzmann resistivity (5 atoms, 864 k-points, 32-point q-mesh, 16,384-point fine k- and q-mesh, spin-polarised): 7.4 min on 16 vCPUs (AMD EPYC).", "Together these used 2.0 vCPU-hours."]}}